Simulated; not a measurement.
{"formula": "SrCN2", "space_group": "R-3m", "property": "relaxed structure and formation energy", "method": {"name": "r²SCAN", "program": "dft", "known_error": "On compounds other than oxides and halides in our tests, it missed measured formation enthalpies by 0.06 eV per atom and volumes by 1.6% on average. Its competing phases and elements may have used any of our builds. Put on one zero, their energies agreed within 0.13 meV per atom in nine of ten, but about one magnetic run in fifty ended in another state."}, "notes": ["A learned potential took the relaxation's first steps, and DFT finished it. No distortion of lower symmetry was looked for, except any that an order of spins or orbitals brings, so the crystal may be unstable against one.", "The hull is built from a list of measured and predicted phases of these elements, in the same method. Most of those were relaxed by a learned potential and then loosely by DFT, which in a few left the potential's cell as it was.", "The gap in r²SCAN is typically 20 to 30% too narrow, by our tests."], "structure": {"cell": {"a": 3.973, "c": 15.095}, "sites": [["Sr", "3a", 0, 0, 0], ["C", "3b", 0, 0, 0.5], ["N", "6c", 0, 0, 0.4185]], "relaxed_in": "r²SCAN", "before_relaxation": {"source": "a measured one from the Crystallography Open Database", "space_group": "R-3m", "cell": {"a": 3.973, "c": 15.028}, "sites": [["Sr", "3a", 0, 0, 0], ["C", "3b", 0, 0, 0.5], ["N", "6c", 0, 0, 0.418]]}}, "values": {"formation_energy_eV_per_atom": -0.982, "energy_above_hull_meV_per_atom": 0, "cohesive_energy_eV_per_atom": 5.73, "band_gap_eV": 3.55, "gap_is_direct": false, "least_direct_gap_eV": 4.5, "density_g_per_cm3": 3.08, "volume_Å3_per_atom": 17.19, "magnetic_order": "none", "dimensions_of_bonding": 3, "is_polar": false, "nearest_neighbours_Å": {"C–N": 1.23, "Sr–N": 2.63}, "neighbours": {"Sr": "6 N at 2.63 Å [SrN₆ octahedron, angles 82 to 98°]", "C": "2 N at 1.23 Å (180° apart)", "N": "1 C at 1.23 Å and 3 Sr at 2.63 Å"}, "shortest_distances_of_other_pairs_Å": {"Sr–Sr": 3.97}, "lowest_mixture_of_other_formulas": [{"formula": "Sr4(CN3)(CN2)", "space_group": "P2_1/c", "share_of_atoms": 0.688, "formation_energy_eV_per_atom": -0.82, "structure_is_from": "the Materials Project"}, {"formula": "N2", "space_group": "Pa-3", "share_of_atoms": 0.188, "formation_energy_eV_per_atom": -0.016, "structure_is_from": "the Materials Project"}, {"formula": "C", "share_of_atoms": 0.125}], "energy_above_that_mixture_meV_per_atom": -415}, "measured": ["Measured at an unlisted temperature: a = 3.973 Å and c = 15.028 Å (Liao and Dronskowski, Acta Crystallographica E, 2004; COD 2204347). The relaxed volume is 0.5% larger. In the measured cell, the relaxed fractional coordinates put every atom within 0.01 Å of its measured place.", "Measured on SrCN2 (phase not stated): formation enthalpy -72.5 kcal/mol (298 K).", "Measured on SrCN2 (phase not stated): formation enthalpy -0.786 eV/atom (298 K).", "Measured: volume 17.12 Å³/atom (293 K, diffraction)."], "notes_on_the_results": {"notes": ["Through its 6 N, Sr shares edges with 6 Sr. That count leaves out C.", "The formation energy is relative to fcc Sr (ferromagnetic in r²SCAN, unlike the real metal; the moments lower that metal by about 8 meV per Sr atom), graphite and N₂ molecules.", "Another structure of this formula, one from the Materials Project in space group Pnma, lies 1 meV per atom below the crystal, which counts as a tie, and its volume is about 3% smaller.", "The relaxed crystal is itself among the listed phases, one from the Materials Project, and the Materials Project or the COD lists a sample in its space group.", "No moments survive from a start with parallel spins.", "The band gap is indirect, from the zone-boundary point k = (0, 0, 1.5) to Γ. The least direct gap lies at a point near k = (0.02, 0, 0.67). Here k is in the reciprocal axes of the conventional cell."]}, "run_times": {"relaxation_and_ground_state": ["r²SCAN single point, 2 runs (4 atoms): 3 s (675 k-points) and 4 s (196 k-points, spin-polarised) on 4 vCPUs (Intel Xeon 6975P-C).", "r²SCAN relaxation (4 atoms, 196 k-points, 6 steps): 7 s on 4 vCPUs (Intel Xeon 6975P-C).", "r²SCAN single point with band energies, 3 runs (4 atoms, 196 k-points): from 5 s (bands at 99 k-points) to 5 s (bands at 15 k-points) on 4 vCPUs (AMD EPYC), summing to 15 s.", "Together these used 1.9 vCPU-minutes."]}}